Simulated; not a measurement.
{"formula": "SrFe2O4", "space_group": "P2_1/m", "property": "altermagnetism and spin splitting", "method": {"name": "r²SCAN+U (U = 2.5 eV on Fe)", "program": "dft", "known_error": "Its classing of a given order agreed with a second analysis for all 137 antiferromagnets in our tests, so it is as sure as the calculated order and structure."}, "notes": ["These values belong to the calculated collinear order, which may well not be the real one, and another order would have others.", "The remaining notes are on the crystal's structure and ground state.", "In our tests on oxides, the gap in r²SCAN with a U missed measured ones by 0.5 eV on average, and was about as often too wide as too narrow.", "r²SCAN+U can choose the wrong magnetic order, or give one to a crystal that really has none."], "caution": "The crystal's structure or ground state is in some doubt; see the notes after the results.", "structure": {"cell": {"a": 5.912, "b": 4.011, "c": 7.548, "beta": 101.4}, "sites": [["Sr", "2e", 0.2292, 0.25, 0.4235], ["Fe", "2e", 0.3448, 0.25, 0.8668], ["Fe", "2e", 0.8429, 0.25, 0.8906], ["O", "2e", 0.0403, 0.25, 0.6948], ["O", "2e", 0.1454, 0.25, 0.0741], ["O", "2e", 0.5568, 0.25, 0.6919], ["O", "2e", 0.6402, 0.25, 0.0734]], "relaxed_in": "r²SCAN+U (U = 2.5 eV on Fe)", "starting_structure": "a calculated one from the Open Quantum Materials Database"}, "values": {"is_altermagnet": false, "largest_spin_moment_within_a_sphere_μB": 3.96}, "ground_state": {"method": "r²SCAN+U", "program": "dft", "energy_above_hull_meV_per_atom": 20, "magnetic_order": "antiferromagnetic"}, "notes_on_the_results": {"notes": ["In the calculated order, spins are parallel out to 2.91 Å, and opposed in half of the Fe2–Fe2 pairs at 3.00 Å and in none of the Fe1–Fe2 pairs at 3.01 Å. An element's sites are numbered as they come in the structure. The real crystal's pattern can be another.", "It isn't an altermagnet, since a translation takes one spin's atoms to the other's, which makes the two spins' bands the same at every k-point. None of the orders that were searched is one.", "The remaining notes are on the crystal's structure and ground state.", "Another structure of this formula, a measured one (COD 1526519) in space group P2_1/c, lies 18 meV per atom below the crystal."]}}